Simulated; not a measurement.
{"formula": "LaTiPt2Zn", "space_group": "I-4m2", "property": "orbital make-up of the electronic states", "method": {"name": "r²SCAN, with Löwdin's projections of the states", "program": "our DFT code", "known_error": "In our tests on 61 crystals, our DFT code and VASP agreed within 0.05 eV on a centre and 1 point on a share nine times in ten, but another choice of orbitals often changes a share by 10 to 60% of itself, and typically moves a centre by 0.1 eV, or by 0.3 for an early metal's d and 0.7 for a metal's p."}, "notes": ["Our DFT code projects the states on free atoms' orbitals, made orthogonal by Löwdin's method, and our own script averages over energy, so counts and shares are approximate.", "A shell's centre is the mean energy of the middle 80% of its filled states, over all its element's atoms, and its marks are the means around their 10% and 90% points. Its count includes its share of the bonds, so a formally empty shell has one too.", "In our tests against measurement (in arXiv:1505.05245 and arXiv:2007.11150), r²SCAN put the d states of Zn and Cd 1.6 to 3.2 eV too high.", "Energies are from the Fermi level, and states are counted down to −12 eV, or −17 for La 5d, Ti 3d and Zn 3d. A shell may have gaps between its marks, so its centre is a mean and needn't be a level. Weight in a distant band can pull a mark far out, and the centre too.", "Densities of states are of both spins, and are converged to about 5%, except beside narrow peaks and in dips. Those at the Fermi level are averaged over about 0.1 eV, so beside a steep edge they take in its tail.", "The rest of the states lies in shells that aren't named, such as most elements' outer s, or in no orbital, as between the atoms. Most metals' empty p shells aren't projected on, so their neighbours' counts and shares take in part of that weight.", "The d shell of La is wide enough to take in part of the neighbours' states, so its weight in the filled states and at the Fermi level can be too high.", "The f shell of La is empty in the free atom, so its count is mixed in from other states, and its weight in the filled states and at the Fermi level depends much on the projection.", "These states are calculated without spin–orbit coupling, which would split Pt 5d."], "caution": "The crystal's structure or ground state is in some doubt; see the notes after the results.", "structure": {"cell": {"a": 4.067, "c": 11.988}, "sites": [["La", "2a", 0, 0, 0], ["Ti", "2c", 0, 0.5, 0.25], ["Pt", "4e", 0, 0, 0.3853], ["Zn", "2d", 0, 0.5, 0.75]], "relaxed_in": "r²SCAN", "starting_structure": "a calculated one from the Alexandria database"}, "values": {"filled_shells": {"La 5d": {"electrons_per_atom": 2.2, "centre_eV": -2.7, "lower_mark_eV": -5.6, "upper_mark_eV": -0.2}, "La 4f": {"electrons_per_atom": 0.2, "centre_eV": -2.32, "lower_mark_eV": -4.6, "upper_mark_eV": -0.2}, "Ti 3d": {"electrons_per_atom": 2.8, "centre_eV": -2.13, "lower_mark_eV": -4.9, "upper_mark_eV": -0.1}, "Pt 5d": {"electrons_per_atom": 9.0, "centre_eV": -3.83, "lower_mark_eV": -5.1, "upper_mark_eV": -2.7}, "Zn 3d": {"electrons_per_atom": 10.0, "centre_eV": -7.31, "lower_mark_eV": -7.4, "upper_mark_eV": -6.7}}, "states_at_the_fermi_level_per_eV_per_atom": 0.93, "mean_states_per_eV_per_atom_in_ranges_from_the_fermi_level": {"−1.5 to 0 eV": 0.53, "−0.3 to 0 eV": 0.88, "0 to 0.3 eV": 1.07, "0 to 1.5 eV": 0.93}, "shares_at_the_fermi_level_percent": {"Ti 3d": 44, "La 5d": 20, "Pt 5d": 11, "La 4f": 2, "the rest": 23}, "states_at_the_fermi_level_per_eV_per_atom_of_its_element": {"La 5d": 0.92, "La 4f": 0.11, "Ti 3d": 2.06, "Pt 5d": 0.24, "Zn 3d": 0.008}}, "ground_state": {"method": "r²SCAN", "program": "our DFT code", "energy_above_hull_meV_per_atom": 52, "magnetic_order": "ferromagnetic"}, "notes_on_the_results": {"notes": ["Within 1.5 eV of the Fermi level the density of states, per eV and atom and averaged over about 0.1 eV, is highest (1.34) at +1.35 eV. Within 1.5 eV of the Fermi level it is lowest (0.27) at −1.05 eV.", "The remaining notes are on the crystal's structure and ground state.", "DFT often gives a metal weak moments that the real one lacks, so this one's may not be real."]}, "run_times": {"this_property": ["Our DFT code, r²SCAN single point with density of states, 3 runs (5 atoms, 17×17×17 k-mesh for the density of states, spin-polarised): from 55 s (9×9×9 k-mesh) to 1.7 min (14×14×14 k-mesh) on 16 vCPUs (AMD EPYC), summing to 4.2 min."]}}